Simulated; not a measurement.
{"fragment": "Co(iPr-dad)2", "formula": "CoC16H32N4", "covered_by": "Cl*, 8 in the cell, or 5.4 a nm²", "abbreviations": {"iPr-dad": "1,4-diisopropyl-1,4-diazabutadiene, C8H16N2"}, "face": "CoSi₂(111)", "about": "Part of a network of reactions for the thermal atomic layer deposition of CoSi2 on itself. The slab was cut from the crystal at rev-vdW-DF2's lattice (a = 5.349 Å), and is 10.7 Å thick, with its lowest 50% of atoms held and Si outermost. In rev-vdW-DF2 it had the lowest surface energy of 18 endings of 9 low-index faces that aren't polar, each in its smallest cell, at chemical potentials midway between those of the film's equilibria with its two neighbouring solids. In rev-vdW-DF2's tests of this slab with Cl, CO and an adatom, a finer k-mesh than the energies' moved an energy of adsorption by up to 0.02 eV (1.6%), a wider cell (where the site was the same) by 0.01 eV (1.2%), and more held layers by 0.09 eV (7.5%), where the percentages are of those energies' mean size.", "method": "Plane-wave PAW DFT in our DFT code. rev-vdW-DF2 made the structures and vibrations, from starts that learned potentials proposed, and r²SCAN+rVV10, optB88-vdW and RPBE are single points on those structures. optB88-vdW is close kin to rev-vdW-DF2, so their agreement shows little. RPBE has no dispersion, so it binds large fragments too weakly, to the slab and to each other. A star marks what is adsorbed. Energies are electronic, with no zero-point energy unless they say so. PET-MAD ran with D3 dispersion. The slab is Co48Si96, with its lowest 72 atoms held, in a cell of 1.49 nm² by 32.5 Å, with a dipole correction. Its k-mesh is 2×2 shifted for structures and 3×3 shifted for energies, which are extrapolated from a Gaussian smearing of 0.2 eV. Each energy had a search for lower electronic states. rev-vdW-DF2's also tested for a magnet, and the other methods have spin only where it found one. In a bond or a structure the slab's atoms are marked (s) and the layer's (l), and z is from the slab's highest atom under the layer alone. Atoms count as bonded within 1.22 times the sum of their covalent radii plus 0.1 Å, and hollows of different stacking aren't told apart. Wavenumbers are with the slab held still, so by the reduced mass the stretch of a bond to one of its atoms is too low, by up to about half where that atom is much the lighter. The layer is held still too, so the stretch of a heavy atom's bond to one of its light atoms can be several times too low. The layer's copies are spectators, and whatever the equation names is added to them. Every structure has that same count, which stay whole on the slab but are arranged anew, and its energy is taken against the layer alone, as its own search arranged it, which needn't be the lowest way. What is added can squeeze the spectators into the rest of a small cell, which can cost more than on a wide face at this coverage. Only a metal atom that is added, bare or in a complex, may bond to spectators, and not if one of its ligands is their like. Any other bond to one counts as another species, and so as another step. Whether such a layer would form, or last at a process's temperature, isn't tested here.", "the_layer_alone_in_rev-vdW-DF2": {"copies_by_their_bonds": {"Cl to 1 Co and 1 Si": 7, "Cl to 1 Si": 1}}, "known_errors": ["Against 9 binding energies of H, O and small molecules on Ru, Rh and Ir, derived from measurements, the mean absolute error was 0.33 eV (29% of the mean size) in rev-vdW-DF2, 0.49 (43%) in r²SCAN+rVV10, 0.33 (29%) in optB88-vdW and 0.29 (25%) in RPBE. In rev-vdW-DF2, all of them were too strong. RPBE's error is mostly that of NH₃ and two alkanes, which it binds too weakly or not at all. In rev-vdW-DF2, 7 differences between them of over 0.2 eV (0.61 on average) were 25% off, and 100% had the right sign. So rev-vdW-DF2 missed our pass mark (0.2 eV and 25%, with differences under 50% off and 85% right in sign). Trends between faces are barely tested. No measured case had a halogen, a precursor or a large ligand, or was on Mo or a compound.", "In all 26 whole reactions that were checked against tabulated enthalpies (of metal halides, carbonyls and RuO₄), all four methods put the way from the gaseous precursor to the film too far uphill, by a mean 1.6 to 1.9 eV a molecule (47% to 57% of the mean size). Their spread doesn't show this error, and how it's shared among the steps is unknown.", "That check is of clean faces. Among spectators only two values were checked, water's binding among O on Ru and CO's barrier to burning among O on Rh (with 0.44 of a layer, against the measured 0.5), and the mean absolute error was 0.18 eV (20% of the mean size) in rev-vdW-DF2, 0.33 (37%) in r²SCAN+rVV10, 0.18 (21%) in optB88-vdW and 0.27 (30%) in RPBE. These are too few for a pass.", "A lower arrangement may exist. A fragment that is no step's reactant has seldom had such a start.", "Of 161 random states and tops on covered faces, a search twice as long from another seed found one lower by over 0.1 eV for 29 (18%), by 1.12 eV at most, and only a higher one for 25. It found one for 1 of the 2 that had none.", "In 14 random cases with no spin in the narrower cells, VASP's r²SCAN+rVV10 gave the saddles' heights over their two ends within 0.008 eV of this program's on average (1.0% of their mean size), and 0.04 eV at worst."], "search": "The learned potential PET-MAD relaxed 56 starts, and then 48 changes to the lowest. The starts brought the free molecule down onto the layer or into a hole in it, or took its poses from the clean face, so a lower form may lie behind a barrier. Some were set aside, as a spectator rose out of contact with the slab (3 starts). Another learned potential relaxed the lowest again. DFT relaxed 4 of the proposed structures.", "reaction": "Co(iPr-dad)2(g) → Co(iPr-dad)2*", "its_energy_eV": {"covered": {"rev-vdW-DF2": -2.07, "r²SCAN+rVV10": -1.47, "optB88-vdW": -2.67, "RPBE": 0.13, "range": "2.80 eV, 177% of their mean size (1.20 eV without RPBE)", "signs": "differ, but only by RPBE's"}, "clean": {"rev-vdW-DF2": -1.5, "r²SCAN+rVV10": -1.44, "optB88-vdW": -1.7, "RPBE": 0.4}}, "rise_from_the_clean_face_eV": {"rev-vdW-DF2": -0.57, "r²SCAN+rVV10": -0.03, "optB88-vdW": -0.97, "RPBE": -0.28, "range": "0.94 eV, 203% of their mean size (0.94 eV without RPBE)", "signs": "too near zero to tell"}, "in_rev-vdW-DF2": {"bonded": "no bond to the slab; Co to a spectator's Cl", "bonded_on_the_clean_face": "no bond to the slab", "bonds_to_the_slab_Å": "none, and the nearest contact is 2.56 Å", "own_bonds_Å": {"C2–C6": 1.53, "C6–C8": 1.53, "Co1–N12": 1.9, "C6–N12": 1.48, "N12–C13": 1.33, "C13–C15": 1.4, "Co1–N17": 1.88, "C15–N17": 1.33, "N17–C18": 1.48, "C18–C20": 1.53, "C18–C24": 1.53, "C28–C32": 1.53, "C32–C34": 1.52, "Co1–N38": 1.93, "C32–N38": 1.47, "N38–C39": 1.31, "C39–C41": 1.44, "Co1–N43": 1.91, "C41–N43": 1.31, "N43–C44": 1.48, "C44–C46": 1.53, "C44–C50": 1.52}, "bader_charge_e": 0.83, "bader_charges_e": {"Co1": 1.05, "C2": 0.02, "C6": 0.33, "C8": 0.02, "N12": -1.05, "C13": 0.5, "C15": 0.47, "N17": -1.03, "C18": 0.34, "C20": 0.02, "C24": 0.03, "C28": 0.03, "C32": 0.33, "C34": 0.01, "N38": -1.07, "C39": 0.55, "C41": 0.52, "N43": -1.06, "C44": 0.31, "C46": 0.01, "C50": 0.01}, "work_function_eV": {"the_layer_alone": 5.09, "with_it": 3.77}, "moment_of_the_cell_μB": 0.42, "wavenumbers_cm-1": "42 47 49 55 64 70 78 83 85 92 96 107 113 122 139 140 154 173 197 203 213 216 223 231 237 250 251 257 268 270 287 300 314 318 323 364 387 392 399 404 421 451 479 488 500 518 531 564 585 588 615 671 691 757 816 823 828 847 855 860 896 900 903 904 905 920 924 927 928 933 936 994 1014 1057 1062 1085 1095 1103 1109 1110 1114 1124 1140 1148 1151 1156 1160 1225 1249 1257 1266 1281 1290 1299 1300 1305 1331 1339 1344 1346 1349 1358 1363 1365 1366 1372 1390 1419 1421 1426 1426 1431 1432 1433 1435 1441 1442 1445 1448 1448 1451 1452 1459 1468 1476 1495 1541 2728 2918 2929 2937 2941 2942 2943 2948 2948 2950 2988 2990 3002 3003 3008 3009 3010 3016 3017 3017 3020 3021 3026 3033 3034 3038 3038 3054 3065 3078 3085 3106", "to_the_nearest_spectators_Å": ["Co1–Cl(l) 2.32", "H40–Cl(l) 2.66", "H10–Cl(l) 2.68"], "structure_Å": "Co1 0.00 0.00 4.23; C2 -1.81 3.73 4.95; H3 -2.17 4.54 4.30; H4 -1.48 4.18 5.90; H5 -2.67 3.07 5.16; C6 -0.69 2.98 4.24; H7 -1.07 2.67 3.25; C8 0.55 3.85 4.03; H9 0.97 4.17 5.00; H10 0.30 4.75 3.45; H11 1.33 3.30 3.49; N12 -0.29 1.74 4.94; C13 0.01 1.84 6.23; H14 -0.09 2.78 6.78; C15 0.44 0.65 6.83; H16 0.64 0.55 7.90; N17 0.58 -0.37 5.98; C18 0.86 -1.71 6.53; H19 1.30 -2.29 5.71; C20 1.87 -1.70 7.68; H21 2.76 -1.12 7.42; H22 2.18 -2.73 7.89; H23 1.44 -1.29 8.61; C24 -0.45 -2.40 6.93; H25 -0.24 -3.42 7.29; H26 -0.95 -1.85 7.74; H27 -1.14 -2.46 6.08; C28 -3.15 0.02 5.70; H29 -3.25 -0.96 6.20; H30 -2.28 0.54 6.12; H31 -4.05 0.61 5.93; C32 -3.03 -0.16 4.19; H33 -2.99 0.84 3.71; C34 -4.24 -0.91 3.64; H35 -4.19 -1.05 2.55; H36 -4.35 -1.91 4.11; H37 -5.14 -0.33 3.85; N38 -1.73 -0.79 3.88; C39 -1.66 -1.96 3.31; H40 -2.53 -2.55 3.00; C41 -0.33 -2.46 3.11; H42 -0.14 -3.45 2.69; N43 0.63 -1.66 3.52; C44 2.04 -1.97 3.20; H45 2.09 -1.84 2.09; C46 2.44 -3.41 3.49; H47 3.48 -3.56 3.16; H48 1.82 -4.15 2.96; H49 2.40 -3.64 4.57; C50 3.01 -0.96 3.82; H51 3.08 -1.09 4.91; H52 4.00 -1.12 3.38; H53 2.71 0.07 3.61; Cl(l) 0.37 0.88 2.11; Cl(l) -3.95 -4.59 2.08; Cl(l) -1.37 5.83 1.65"}, "run_times": ["a search for a fragment's layers with the learned potential PET-MAD (168 atoms): 7,749 s on 16 vCPUs (AMD EPYC).", "anneals by molecular dynamics, and relaxations with a learned potential, and not DFT (152 atoms): 114 s on one shared H100.", "relaxations with a learned potential, and not DFT, 2 runs (152 to 205 atoms): 2 to 3 s each on one shared H100.", "rev-vdW-DF2 relaxation of a slab in our DFT code, 8 runs (152 to 205 atoms): 108 to 2,175 s each on 16 vCPUs (AMD EPYC, Intel Xeon).", "rev-vdW-DF2 single point on a slab in our DFT code, with a search for lower electronic states, 3 runs (152 atoms): 64 to 1,199 s each on 16 vCPUs (AMD EPYC, Intel Xeon).", "a search for a fragment's poses with the learned potential PET-MAD (197 atoms): 2,518 s on 16 vCPUs (AMD EPYC).", "a search for a fragment's poses among spectators with the learned potential PET-MAD (205 atoms): 1,116 s on 16 vCPUs (Intel Xeon).", "r²SCAN+rVV10 single point on a slab in our DFT code, with a search for lower electronic states (152 atoms): 418 s on 16 vCPUs (AMD EPYC).", "optB88-vdW single point on a slab in our DFT code, with a search for lower electronic states (152 atoms): 128 s on 16 vCPUs (AMD EPYC).", "RPBE single point on a slab in our DFT code, with a search for lower electronic states (152 atoms): 98 s on 16 vCPUs (AMD EPYC).", "rev-vdW-DF2 single point on a slab in our DFT code, with a search for lower electronic states (205 atoms): 1,086 s on 32 vCPUs (Intel Xeon).", "rev-vdW-DF2 force constants of an adsorbate by finite differences in our DFT code, 9 runs (205 atoms): 1,791 to 8,085 s each on 16 vCPUs (AMD EPYC, Intel Xeon).", "r²SCAN+rVV10 single point on a slab in our DFT code, with a search for lower electronic states (205 atoms): 761 s on 32 vCPUs (AMD EPYC).", "optB88-vdW single point on a slab in our DFT code, with a search for lower electronic states (205 atoms): 401 s on 32 vCPUs (AMD EPYC).", "RPBE single point on a slab in our DFT code, with a search for lower electronic states (205 atoms): 471 s on 32 vCPUs (Intel Xeon)."]}